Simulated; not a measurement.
{"formula": "NaZr2(PO4)3", "space_group": "R-3c", "property": "orbital make-up of the electronic states", "method": {"name": "r²SCAN, with Löwdin's projections of the states", "program": "our DFT code", "known_error": "In our tests on 61 crystals, our DFT code and VASP agreed within 0.05 eV on a centre and 1 point on a share nine times in ten, but another choice of orbitals often changes a share by 10 to 60% of itself, and typically moves a centre by 0.1 eV, or by 0.3 for an early metal's d and 0.7 for a metal's p."}, "notes": ["Our DFT code projects the states on free atoms' orbitals, made orthogonal by Löwdin's method, and our own script averages over energy, so counts and shares are approximate.", "A shell's centre is the mean energy of the middle 80% of its filled states, over all its element's atoms, and its marks are the means around their 10% and 90% points. Its count includes its share of the bonds, so a formally empty shell has one too.", "What a shell has below the lowest energy that is counted, as in the 2s bands of N, O and F, is left out, so its count can be short.", "Energies are from the valence-band top, and states are counted down to −12 eV. A shell may have gaps between its marks, so its centre is a mean and needn't be a level. Weight in a distant band can pull a mark far out, and the centre too.", "The shares of the highest filled and the lowest empty state are means over any states that are degenerate with them. Those within 0.3 eV can differ, since a flatter band nearby can outweigh that state.", "The rest of the states lies in shells that aren't named, such as most elements' outer s, or in no orbital, as between the atoms. Most metals' empty p shells aren't projected on, so their neighbours' counts and shares take in part of that weight.", "The remaining notes are on the crystal's structure and ground state.", "The gap in r²SCAN is typically 20 to 30% too narrow, by our tests."], "values": {"filled_shells": {"Zr 4d": {"electrons_per_atom": 1.7, "centre_eV": -3.98, "lower_mark_eV": -7.3, "upper_mark_eV": -1.2}, "P 3p": {"electrons_per_atom": 1.0, "centre_eV": -5.09, "lower_mark_eV": -6.0, "upper_mark_eV": -2.5}, "O 2p": {"electrons_per_atom": 5.0, "centre_eV": -2.75, "lower_mark_eV": -6.2, "upper_mark_eV": -0.6}}, "shares_within_0.3_eV_of_the_valence_band_top_percent": {"O 2p": 99, "the rest": 1}, "shares_within_0.3_eV_of_the_conduction_band_bottom_percent": {"Zr 4d": 80, "O 2p": 9, "P 3p": 5, "the rest": 6}, "shares_of_the_highest_filled_state_percent": {"O 2p": 99, "the rest": 1}, "shares_of_the_lowest_empty_state_percent": {"Zr 4d": 81, "O 2p": 10, "P 3p": 2, "the rest": 7}}, "structure": {"cell": {"a": 8.857, "c": 22.667}, "sites": [["Na", "6b", 0, 0, 0], ["Zr", "12c", 0, 0, 0.1447], ["P", "18e", 0.2917, 0, 0.25], ["O", "36f", 0.0117, 0.1985, 0.1947], ["O", "36f", 0.0231, 0.1934, 0.9145]], "relaxed_in": "r²SCAN", "starting_structure": "a measured one from the Crystallography Open Database"}, "ground_state": {"method": "r²SCAN", "program": "our DFT code", "energy_above_hull_meV_per_atom": 0, "magnetic_order": "none"}, "run_times": {"this_property": ["Our DFT code, r²SCAN single point with density of states (36 atoms, 4×4×4 k-mesh, 8×8×8 k-mesh for the density of states): 48 s on 16 vCPUs (AMD EPYC)."]}}